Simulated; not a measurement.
{"material": "amorphous Ni₅₉Al₂₂Nb₁₂W₇", "family": "amorphous metals", "design": {"base": "Ni", "second": "Nb", "second_percent": 12, "third": "Al", "third_percent": 22, "fourth": "W", "fourth_percent": 7}, "nominal_atomic_percent": {"Al": 22.0, "Nb": 12.0, "Ni": 59.0, "W": 7.0}, "method": "One cell of this glass, which learned potentials quenched from the melt and DFT then relaxed. One cell's values scatter about the glass's. So fast a quench leaves more disorder than a real glass has, and the composition may really crystallise or unmix. VASP then calculated the cells in r²SCAN at one k-point, without spin. A cell counts as relaxed if no force is over 0.15 eV/Å. For the moduli, our DFT code relaxed the atoms of this cell further, to a tolerance of 0.01 eV/Å, in r²SCAN at one k-point, at VASP's volume and with spin treated as in VASP. No atom moved by more than 0.02 Å. Our DFT code then relaxed the atoms again under each of six strains, at ±1%. A cell gives no moduli if an atom then moves by over 0.15 Å. One k-point is coarse for a metal, so a finer mesh could move the moduli either way. The moduli are Voigt's averages, an upper bound. Neighbours are counted within the mean of their solid-angle shells, and their means are over the atoms. The mean bond length is over all those pairs. The check against measurements used each kind of bond's median instead, and not this mean. The formation energy is from the elements' crystals and molecules, whose runs had their own cutoff and k-meshes, with no correction.", "check_against_measurements": {"summary": "Against measurements on amorphous metals, this method's mean error, and its root-mean-square error in a change, were: density 3% high and 9% (31 cases); Young's modulus 9% low and 17% (58 cases, and 2 with no value). Over amorphous materials of all sorts, they were 1% high and 2% for 50 bond lengths, and 1% high and 13% for 53 coordination numbers. No formation energy or thermal conductivity was compared. Magnetisations were compared almost only for alloys rich in Fe, Co and Ni. The spins start parallel, so a dilute alloy can keep a moment here and really be no ferromagnet, as Co₄₅Y₅₅ did, with 0.12 T. Moduli for which DFT relaxed the atoms under strain, as here, weren't compared with measurements. In those that were, a learned potential proposed how the atoms shift, which relaxes them less fully, and so gives stiffer values. So this record's method is probably further below measured moduli, on average, than that comparison shows.", "properties": {"density": {"bar": "missed, with an error in a change of 9%, against a bar of 5.5% and 80% for predicting no change", "least_change_taken_as_resolved": "10%"}, "Young's modulus": {"bar": "unchecked", "least_change_taken_as_resolved": "22%"}}}, "atoms_in_the_cell": {"Al": 22, "Nb": 12, "Ni": 59, "W": 7}, "density_g_per_cm3": 8.58, "youngs_modulus_gpa": 139.268, "mean_coordination": 12.28, "mean_bond_length_angstrom": 2.637, "formation_energy_ev_per_atom": -0.236, "bulk_modulus_gpa": 196.146, "shear_modulus_gpa": 50.399, "failures": [], "structure_from_the_learned_potential": {"cubic_cell_side_angstrom": 10.78, "positions_angstrom": {"Al": [[0.102, 6.382, 3.52], [7.897, 1.214, 5.668], [3.504, 4.488, 0.567], [8.788, 1.043, 0.855], [6.477, 8.355, 4.16], [1.173, 8.168, 0.133], [7.762, 9.319, 9.698], [6.306, 0.766, 9.962], [5.451, 7.095, 7.796], [10.146, 0.695, 7.233], [9.725, 3.704, 3.8], [3.96, 7.302, 3.618], [9.023, 5.083, 7.654], [1.183, 0.106, 4.657], [6.814, 4.688, 6.095], [6.048, 1.7, 3.535], [0.769, 0.477, 0.609], [0.247, 4.353, 9.707], [7.694, 9.103, 1.677], [3.091, 8.844, 7.302], [10.059, 6.973, 9.404], [3.647, 2.453, 6.767]], "Nb": [[1.939, 9.078, 2.586], [6.432, 5.225, 0.398], [4.321, 1.396, 1.06], [0.998, 4.053, 1.848], [1.82, 6.99, 5.711], [4.769, 9.942, 2.771], [7.382, 9.394, 6.801], [8.309, 5.989, 2.489], [3.545, 0.734, 9.033], [3.909, 7.413, 0.781], [4.531, 4.09, 4.518], [9.862, 10.316, 2.957]], "Ni": [[0.241, 4.987, 5.426], [0.977, 1.874, 9.058], [2.914, 9.266, 4.879], [1.721, 1.004, 6.848], [9.442, 9.955, 5.539], [10.229, 1.587, 4.978], [7.591, 10.348, 3.786], [4.726, 5.338, 2.329], [7.211, 7.081, 6.057], [10.33, 2.618, 0.181], [4.319, 6.283, 5.741], [5.941, 3.21, 1.624], [5.464, 9.554, 8.472], [8.943, 3.355, 6.059], [4.779, 4.503, 7.353], [6.256, 6.027, 4.072], [9.706, 9.195, 8.2], [8.401, 1.759, 3.14], [2.213, 2.562, 0.189], [0.835, 9.393, 6.584], [8.74, 5.629, 4.945], [8.724, 4.957, 10.119], [8.785, 7.992, 4.143], [10.761, 1.889, 2.551], [7.128, 2.984, 7.854], [8.268, 7.252, 0.276], [5.426, 9.611, 0.281], [6.683, 0.586, 1.596], [4.457, 5.693, 9.61], [6.706, 5.192, 8.712], [5.73, 1.07, 7.618], [7.973, 7.296, 8.352], [0.321, 8.634, 4.373], [1.938, 6.48, 1.805], [9.816, 0.559, 9.588], [5.813, 10.764, 5.29], [7.94, 0.591, 8.234], [6.046, 7.521, 10.057], [9.384, 2.761, 8.61], [1.196, 7.83, 8.392], [10.164, 8.016, 2.025], [7.217, 3.853, 3.768], [8.633, 3.709, 1.591], [3.36, 3.175, 2.561], [2.361, 5.241, 3.838], [0.707, 5.605, 7.707], [6.071, 7.401, 1.929], [3.513, 8.401, 9.488], [5.854, 2.495, 5.771], [2.553, 4.586, 6.237], [2.223, 0.883, 2.418], [7.534, 2.808, 10.355], [3.947, 0.011, 6.608], [2.932, 10.026, 0.456], [3.075, 6.393, 7.83], [5.034, 8.599, 5.953], [1.946, 6.059, 10.029], [10.425, 5.869, 0.863], [9.849, 9.456, 0.209]], "W": [[1.668, 2.817, 4.51], [1.225, 10.176, 8.963], [9.875, 7.434, 6.39], [0.522, 3.196, 7.053], [2.678, 3.948, 8.742], [5.057, 3.063, 9.481], [3.645, 1.116, 4.434]]}}, "structure_relaxed_by_dft": {"cubic_cell_side_angstrom": 10.772, "positions_angstrom": {"Al": [[0.103, 6.403, 3.542], [7.864, 1.22, 5.689], [3.471, 4.467, 0.559], [8.77, 0.968, 0.768], [6.477, 8.305, 4.128], [1.186, 8.184, 0.106], [7.735, 9.291, 9.665], [6.248, 0.707, 9.927], [5.494, 7.059, 7.753], [10.124, 0.75, 7.182], [9.723, 3.672, 3.798], [3.943, 7.342, 3.656], [9.027, 5.057, 7.703], [1.167, 0.132, 4.633], [6.81, 4.719, 6.114], [6.095, 1.63, 3.587], [0.751, 0.419, 0.591], [0.275, 4.347, 9.716], [7.698, 9.106, 1.664], [3.131, 8.822, 7.293], [10.024, 6.995, 9.347], [3.651, 2.468, 6.757]], "Nb": [[1.933, 9.062, 2.576], [6.391, 5.217, 0.504], [4.344, 1.441, 1.068], [0.884, 4.183, 1.853], [1.827, 7.001, 5.71], [4.779, 9.95, 2.784], [7.346, 9.39, 6.784], [8.425, 5.914, 2.38], [3.518, 0.792, 9.015], [3.924, 7.466, 0.817], [4.566, 4.056, 4.456], [9.873, 10.33, 2.91]], "Ni": [[0.213, 4.996, 5.445], [0.999, 1.893, 9.053], [2.889, 9.308, 4.879], [1.727, 0.997, 6.836], [9.432, 9.954, 5.529], [10.163, 1.569, 4.91], [7.582, 10.316, 3.809], [4.548, 5.419, 2.345], [7.199, 7.067, 5.979], [10.284, 2.627, 0.22], [4.399, 6.23, 5.708], [5.835, 3.278, 1.824], [5.37, 9.505, 8.491], [8.928, 3.351, 6.078], [4.807, 4.494, 7.369], [6.33, 5.945, 3.938], [9.685, 9.226, 8.162], [8.45, 1.682, 3.103], [2.107, 2.556, 0.287], [0.846, 9.421, 6.568], [8.727, 5.613, 4.916], [8.777, 4.873, 10.269], [8.79, 7.983, 4.098], [0.11, 1.892, 2.536], [7.108, 3.005, 7.865], [8.243, 7.219, 0.235], [5.497, 9.565, 0.33], [6.668, 0.657, 1.57], [4.476, 5.692, 9.613], [6.754, 5.193, 8.824], [5.772, 1.022, 7.6], [7.946, 7.3, 8.294], [0.318, 8.631, 4.378], [1.961, 6.509, 1.844], [9.877, 0.557, 9.553], [5.783, 10.741, 5.289], [7.972, 0.602, 8.27], [6.036, 7.504, 10.03], [9.356, 2.764, 8.643], [1.184, 7.827, 8.331], [10.207, 8.063, 2.021], [7.277, 3.722, 3.915], [8.47, 3.567, 1.635], [3.24, 3.169, 2.564], [2.357, 5.246, 3.86], [0.726, 5.586, 7.723], [6.079, 7.408, 1.926], [3.401, 8.37, 9.489], [5.858, 2.509, 5.8], [2.571, 4.592, 6.233], [2.248, 0.803, 2.395], [7.432, 2.758, 10.374], [3.933, 0.023, 6.61], [2.977, 10.056, 0.42], [3.13, 6.386, 7.806], [4.99, 8.562, 5.879], [1.975, 6.07, 10.026], [10.55, 6.084, 0.743], [9.823, 9.4, 0.121]], "W": [[1.622, 2.849, 4.554], [1.233, 10.166, 8.908], [9.865, 7.423, 6.373], [0.56, 3.188, 7.049], [2.701, 3.969, 8.733], [5.052, 3.062, 9.457], [3.622, 1.175, 4.424]]}}, "run_times": ["melt and quench on the learned potential PET-MAD-S 1.6, 6 runs (100 atoms): 4,103 to 4,353 s each on 4 vCPUs (Intel Xeon).", "tight r²SCAN relaxation in our DFT code, 6 runs (100 atoms): 33 to 76 s each on 16 vCPUs (AMD EPYC, Intel Xeon).", "r²SCAN relaxations in our DFT code at a strain of each sign, 29 runs (100 atoms): 49 to 146 s each on 16 vCPUs (AMD EPYC, Intel Xeon)."]}